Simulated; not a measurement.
{"formula": "CrMnRuSb", "space_group": "F-43m", "property": "orbital make-up of the electronic states", "method": {"name": "r²SCAN, with Löwdin's projections of the states", "program": "our DFT code", "known_error": "In our tests on 61 crystals, our DFT code and VASP agreed within 0.05 eV on a centre and 1 point on a share nine times in ten, but another choice of orbitals often changes a share by 10 to 60% of itself, and typically moves a centre by 0.1 eV, or by 0.3 for an early metal's d and 0.7 for a metal's p."}, "notes": ["Our DFT code projects the states on free atoms' orbitals, made orthogonal by Löwdin's method, and our own script averages over energy, so counts and shares are approximate.", "A shell's centre is the mean energy of the middle 80% of its filled states, over all its element's atoms, and its marks are the means around their 10% and 90% points. Its count includes its share of the bonds, so a formally empty shell has one too.", "Energies are from the Fermi level, and states are counted down to −12 eV, or −17 for Cr 3d, Sb 5s and Sb 5p. A shell may have gaps between its marks, so its centre is a mean and needn't be a level. Weight in a distant band can pull a mark far out, and the centre too.", "Densities of states are of both spins, and are converged to about 5%, except beside narrow peaks and in dips. Those at the Fermi level are averaged over about 0.1 eV, so beside a steep edge they take in its tail.", "The rest of the states lies in shells that aren't named, such as most elements' outer s, or in no orbital, as between the atoms. Most metals' empty p shells aren't projected on, so their neighbours' counts and shares take in part of that weight.", "These states are calculated without spin–orbit coupling, which would split Sb 5p.", "The remaining notes are on the crystal's structure and ground state.", "r²SCAN puts the magnetic metals Cr, Fe and Co too low in energy beside many of their compounds, so one that has been made can seem unstable, most of all where that element is among its competing phases.", "r²SCAN can give a metal moments that are too large, or that the real one lacks, and can choose the wrong order."], "values": {"filled_shells": {"Cr 3d": {"electrons_per_atom": 5.2, "centre_eV": -2.92, "lower_mark_eV": -5.3, "upper_mark_eV": -1.3}, "Mn 3d": {"electrons_per_atom": 5.6, "centre_eV": -3.56, "lower_mark_eV": -5.2, "upper_mark_eV": -1.9}, "Ru 4d": {"electrons_per_atom": 7.7, "centre_eV": -2.99, "lower_mark_eV": -5.7, "upper_mark_eV": -1.3}, "Sb 5s": {"electrons_per_atom": 1.5, "centre_eV": -11.57, "lower_mark_eV": -12.3, "upper_mark_eV": -6.9}, "Sb 5p": {"electrons_per_atom": 3.5, "centre_eV": -5.43, "lower_mark_eV": -7.2, "upper_mark_eV": -2.2}}, "states_at_the_fermi_level_per_eV_per_atom": 0.68, "mean_states_per_eV_per_atom_in_ranges_from_the_fermi_level": {"−1.5 to 0 eV": 0.39, "−0.3 to 0 eV": 0.26, "0 to 0.3 eV": 0.96, "0 to 1.5 eV": 1.04}, "shares_at_the_fermi_level_percent": {"Cr 3d": 42, "Ru 4d": 33, "Mn 3d": 9, "Sb 5p": 7, "Sb 5s": 1, "the rest": 8}, "states_at_the_fermi_level_per_eV_per_atom_of_its_element": {"Cr 3d": 1.15, "Mn 3d": 0.24, "Ru 4d": 0.89, "Sb 5s": 0.025, "Sb 5p": 0.2}}, "structure": {"cell": {"a": 6.257}, "sites": [["Cr", "4a", 0, 0, 0], ["Mn", "4c", 0.25, 0.25, 0.25], ["Ru", "4b", 0.5, 0.5, 0.5], ["Sb", "4d", 0.75, 0.75, 0.75]], "relaxed_in": "r²SCAN", "starting_structure": "a calculated one from the Open Quantum Materials Database"}, "ground_state": {"method": "r²SCAN", "program": "our DFT code", "energy_above_hull_meV_per_atom": 84, "magnetic_order": "ferrimagnetic"}, "notes_on_the_results": {"notes": ["Within 1.5 eV of the Fermi level the density of states, per eV and atom and averaged over about 0.1 eV, is highest (1.46) at +0.40 eV. It stays above half of that from +0.03 to +0.88 eV. Within 1.5 eV of the Fermi level it is lowest (0.15) at −0.25 eV."]}, "run_times": {"this_property": ["Our DFT code, r²SCAN single point with density of states (4 atoms, 10×10×10 k-mesh, 18×18×18 k-mesh for the density of states, spin-polarised): 71 s on 4 vCPUs (Intel Xeon)."]}}